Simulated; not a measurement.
{"formula": "LiYbF4", "space_group": "I4_1/a", "property": "electric field gradients and quadrupole couplings", "method": {"name": "r²SCAN", "program": "dft", "known_error": "In our tests on 74 crystals, none a known magnet or with a U, 83 quadrupole couplings lay typically 10% from the measured ones, but small ones can be far off, and in four salts with nearly degenerate d orbitals Fe's Mössbauer splittings were mostly 1.6 to 3 times too large."}, "notes": ["The gradients are for atoms at rest. Vzz is the tensor's principal value of largest size. A coupling is the size of eQVzz/h, for the isotope's tabulated quadrupole moment Q (Stone, IAEA, INDC(NDS)-0833, 2021).", "Spin–orbit coupling is left out, which can move the gradients at and beside Yb. In our tests it moved some heavy elements' by next to nothing, and Bi's in Bi₂Se₃ by over half.", "The gradients are those of the magnetic state, whose order, uneven filling of the orbitals or slight distortion can give a site a gradient or an asymmetry that the structure's symmetry forbids. Where it makes a site's atoms differ, the largest is given. An NQR line leaves out the hyperfine field of that order, which would split it.", "The remaining notes are on the crystal's structure and ground state.", "r²SCAN binds trivalent Yb too weakly, by about 0.6 eV for each Yb atom beyond its usual error, and divalent YbCl₂ by 0.4, in our tests against measurement. It also puts Yb's filled 4f levels too high, which narrows the gap of a compound of divalent Yb or closes it.", "Beside the open 4f shell of trivalent Ce, Eu or Yb, the gap in r²SCAN usually opens at the 4f levels, and was 4 to 8 times too narrow in our tests on five oxides.", "With spin–orbit coupling a gap in r²SCAN is usually too narrow, so it needn't be nearer the real one than the gap without.", "r²SCAN can choose the wrong magnetic order, or give one to a crystal that really has none."], "caution": "The crystal's structure or ground state is in some doubt; see the notes after the results.", "values": {"sites": {"Li": {"Vzz_1e21_V_per_m2": 0.108, "asymmetry": 0.0, "Vzz_axis": "along c", "isotope": "7Li", "quadrupole_coupling_size_MHz": 0.104, "highest_NQR_line_MHz": 0.052}, "Yb": {"Vzz_1e21_V_per_m2": null}, "F": {"Vzz_1e21_V_per_m2": -3.61, "asymmetry": 0.52}}}, "structure": {"origin_choice": 2, "cell": {"a": 5.114, "c": 10.562}, "sites": [["Li", "4a", 0, 0.25, 0.125], ["Yb", "4b", 0, 0.25, 0.625], ["F", "16f", 0.1691, 0.0296, 0.7921]], "relaxed_in": "r²SCAN", "starting_structure": "a measured one from the Crystallography Open Database"}, "ground_state": {"method": "r²SCAN", "program": "dft", "energy_above_hull_meV_per_atom": 0, "magnetic_order": "ferromagnetic", "kind_of_order_is_decided_in_this_method": false}, "notes_on_the_results": {"notes": ["In 10²¹ V/m², Vzz comes out as −6.01 (asymmetry 0.00) at Yb. That isn't given as a value, since the f shell may be partly filled, and this calculation can't be relied on for which of its orbitals are filled.", "The remaining notes are on the crystal's structure and ground state.", "The magnetic order is undecided, since the lowest states are too close to rank with confidence.", "The gap depends on the order: in r²SCAN and on the same k-points, another state, with opposed spins and no net moment, has a gap that is 0.05 eV wider."]}, "run_times": {"this_property": ["r²SCAN single point with electric field gradients (12 atoms, 300 k-points, spin-polarised): 41 s on 4 vCPUs (AMD EPYC)."]}}